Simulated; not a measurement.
{"formula": "MnTiSb2O8", "space_group": "Cmmm", "property": "surface energy and band edges", "of": {"face": "(1 3 0)", "termination": "half a plane of Sb, with 2 O at 0.64 Å beneath it as cut"}, "method": {"name": "r²SCAN+U (U = 1.7 eV on Mn and 1.4 eV on Ti) on a slab, with HSE06 for the band edges that are marked so", "program": "dft", "known_error": "Magnets with a gap are untested, and on ten faces of other crystals ionisation energies were on average 0.8 eV too low in r²SCAN and 0.4 eV off in HSE06, and up to 1.7 and 1.1 too low. No slab in those tests had a U."}, "notes": ["The slab was started in the crystal's magnetic order, and no other was tried at the face.", "The band edges are the crystal's own, and leave out the face's states in the gap.", "The moments are sizes, for each element's outermost atoms, however deep those lie. Each is within a sphere whose radius is about 0.4 of its atom's shortest bond, so a change in that bond at the face changes the value by that alone.", "The cut leaves half of one plane on each side, and a face that ends in a whole plane can have very different values.", "The cut breaks 9.3 Sb–O (1.96 to 2.04 Å), 3.1 Mn–O (2.13 Å) and 3.1 Ti–O (2.06 Å) bonds per nm², for the two new faces together.", "With a U, the d or f electrons at a face may have several states, and no other was sought.", "The slab is bare and stoichiometric. A learned potential (PET-OMat) chose its cut and starting positions, from which r²SCAN+U relaxed it, with its middle held. A reconstruction may have been missed.", "The values leave out spin–orbit coupling.", "The remaining notes are on the crystal's structure and ground state.", "In our tests on oxides of divalent Mn or Ni, the gap in r²SCAN with a U was mostly too narrow, by up to 1.8 eV.", "r²SCAN+U can choose the wrong magnetic order, or give one to a crystal that really has none."], "structure": {"cell": {"a": 6.527, "b": 6.781, "c": 6.213}, "sites": [["Mn", "2a", 0, 0, 0], ["Ti", "2d", 0, 0, 0.5], ["Sb", "4l", 0, 0.5, 0.2507], ["O", "4i", 0, 0.3141, 0], ["O", "4j", 0, 0.3044, 0.5], ["O", "8o", 0.2008, 0, 0.2716]], "relaxed_in": "r²SCAN+U (U = 1.7 eV on Mn and 1.4 eV on Ti)", "starting_structure": "a calculated one from the Alexandria database", "slab": {"atoms": 192, "thickness_A": 17.1, "surface_cell": {"a": 10.36, "b": 12.43, "gamma": 90.0}}}, "values": {"surface_energy_J_per_m2": 0.86, "ionisation_energy_eV": 5.22, "electron_affinity_eV": 4.36, "ionisation_energy_hse06_eV": 5.85, "electron_affinity_hse06_eV": 4.17, "gap_at_face_eV": 0.33, "empty_surface_states_below_conduction_bottom_eV": 0.53, "tensile_surface_stress_averaged_over_directions_N_per_m": 2.4, "outer_atoms_move_out_from_slab_middle_A": {"Sb": -0.3}, "moment_within_spheres_of_topmost_atoms_μB": {"Mn": 3.42}, "their_moment_within_spheres_in_the_crystal_μB": {"Mn": 4.19}}, "ground_state": {"method": "r²SCAN+U", "program": "dft", "energy_above_hull_meV_per_atom": 23, "magnetic_order": "antiferromagnetic"}, "run_times": {"this_property": ["The learned potential PET-OMat, first guess at the structure, which DFT may not use (24 atoms): 9 s on 4 vCPUs (AMD EPYC).", "The learned potential PET-OMat, screening and relaxations of candidate slabs, 5 runs: from 7 s (at most 96 atoms) to 6.2 min (at most 200 atoms, 5 faces) on 16 vCPUs, summing to 14 min.", "r²SCAN+U relaxation in a fixed cell, 8 runs (spin-polarised, cell with vacuum): from 2.0 min (72 atoms, 9 k-points, 5 steps) to 18 min (192 atoms, 6 k-points, 8 steps) on 16 vCPUs, summing to 79 min.", "r²SCAN+U single point, 16 runs (spin-polarised): from 30 s (72 atoms, 4 k-points, cell with vacuum) to 14 min (192 atoms, 9 k-points, cell with vacuum) on 16 vCPUs (Intel Xeon), summing to 79 min.", "r²SCAN+U single point with band energies, 5 runs (spin-polarised): from 22 s (24 atoms, 90 k-points, bands at 1 k-point) to 25 min (192 atoms, 9 k-points, bands at 14 k-points, cell with vacuum) on 16 vCPUs (Intel Xeon), summing to 62 min.", "r²SCAN+U single point with band energies (24 atoms, 30 k-points, bands at 1 k-point, spin-polarised): 28 s on 4 vCPUs (Intel Xeon).", "HSE06 single point with band energies (24 atoms, 30 k-points, bands at 3 k-points, spin-polarised): 89 s on 16 vCPUs (Intel Xeon).", "HSE06 single point, 4 runs (4 k-points, spin-polarised, cell with vacuum): from 9.8 min (72 atoms) to 37 min (120 atoms) on 16 vCPUs (Intel Xeon), summing to 82 min.", "Together these used 85 vCPU-hours.", "These runs were for 4 cuts of its faces together."]}}